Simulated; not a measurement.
{"formula": "Hf3Mn4P4", "space_group": "Immm", "property": "magnetic moments under pressure", "method": {"name": "r²SCAN, from cells of slightly less and more volume with the shape and atoms relaxed, at 0 K", "program": "dft", "known_error": "In our tests of r²SCAN on three strongly magnetic metals, the net moment's fall with pressure was within 12% of the measured one in two of them, but three times too small in YFe₂, and in 29 crystals whose d ln m/d ln V was 1 or more, another meta-GGA found no magnetic order in half, and typically differed by a factor of two in the rest."}, "notes": ["r²SCAN can give V, Cr or Mn moments that are too large, or that the real metal lacks, and may then make it far too soft. In one test, on ten metals in which a third or more of the atoms were of those elements and had at least 1 μB, three bulk moduli were 24 to 43% below the measured ones, and the rest within 18%.", "The values leave out spin–orbit coupling.", "The remaining notes are on the crystal's structure and ground state.", "r²SCAN can give a metal moments that are too large, or that the real one lacks, and can choose the wrong order."], "values": {"log_moment_slope_with_log_volume": 2.1, "hydrostatic_bulk_modulus_GPa": 134}, "structure": {"cell": {"a": 3.554, "b": 6.964, "c": 12.63}, "sites": [["Hf", "2a", 0, 0, 0], ["Hf", "4j", 0.5, 0, 0.3824], ["Mn", "8l", 0, 0.3029, 0.3248], ["P", "4h", 0, 0.2085, 0.5], ["P", "4i", 0, 0, 0.2236]], "relaxed_in": "r²SCAN", "starting_structure": "a calculated one from the Alexandria database"}, "ground_state": {"method": "r²SCAN", "program": "dft", "energy_above_hull_meV_per_atom": 76, "magnetic_order": "antiferromagnetic"}, "notes_on_the_results": {"notes": ["With 2% less and more volume (steps of 0.02 in ln V), and the shape and atoms relaxed, in the same magnetic order, the pressure changes by +2.81 and −2.54 GPa, which is a bulk modulus of 134 GPa. Each 1% of volume changes a by 0.22%, b by 0.46% and c by 0.32%.", "The integral of the spin density's size, which is 1.09 μB per atom, changes by −4.26% when squeezed and by +4.12% when stretched, so d ln m/d ln V is 2.10."]}, "run_times": {"this_property": ["r²SCAN relaxation in a fixed cell, 6 runs (11 atoms, 648 k-points, spin-polarised): from 35 s (2 steps) to 2.1 min (4 steps) on 16 vCPUs (Intel Xeon), summing to 8.1 min."]}}